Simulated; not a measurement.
{"formula": "Ag6MoBr12", "space_group": "R-3", "property": "band gap", "method": {"name": "HSE06, without phonons or spin–orbit coupling", "program": "dft", "known_error": "In our tests HSE06 and r²SCAN disagreed on which magnets are half-metals, as on Co₂MnSi and Co₂FeSi, and we have no test of one spin's gap against measurement."}, "notes": ["HSE06 exaggerates a metal's splitting of the spins, and can make a half-metal of one that really has no such gap, or no moments.", "The calculation keeps the crystal's symmetry, so it could miss a gap that needs orbitals or charges to order, or atoms to pair.", "Spin–orbit coupling, which is left out, can open a gap in a partly filled 4d or 5d shell.", "The remaining notes are on the crystal's structure and ground state.", "Without a U, r²SCAN+rVV10 can turn an insulating oxide or halide with moments into a metal.", "r²SCAN+rVV10 can give a metal moments that are too large, or that the real one lacks, and can choose the wrong order."], "caution": "The crystal's structure or ground state is in some doubt; see the notes after the results.", "values": {"band_gap_eV": 0.0, "gap_of_one_spin_eV": 1.6}, "structure": {"cell": {"a": 12.026, "c": 12.139}, "sites": [["Ag", "18f", 0.0197, 0.2567, 0.6174], ["Mo", "3a", 0, 0, 0], ["Br", "18f", 0.0075, 0.2055, 0.38], ["Br", "18f", 0.0248, 0.1799, 0.8802]], "relaxed_in": "r²SCAN+rVV10", "starting_structure": "a calculated one from the Alexandria database"}, "ground_state": {"method": "r²SCAN+rVV10", "program": "dft", "energy_above_hull_meV_per_atom": 28, "band_gap_eV": 0.0, "magnetic_order": "ferrimagnetic", "kind_of_order_is_decided_in_this_method": false}, "notes_on_the_results": {"notes": ["The valence and conduction bands overlap, by at least 0.17 eV.", "It is a half-metal in HSE06: the spin of the negative moments has a gap of 1.60 eV, with the Fermi level about 0.1 eV above the gap's lower edge.", "In r²SCAN+rVV10 it isn't a half-metal.", "The remaining notes are on the crystal's structure and ground state.", "The crystal's relaxation moved far from the starting structure.", "The crystal's strongest bonds, judged by their lengths, formed layers before its relaxation, and now form a three-dimensional network.", "The magnetic order is undecided, since the lowest states are too close to rank with confidence."]}, "run_times": {"this_property": ["HSE06 single point with band energies, 2 runs (19 atoms, 54 k-points, bands at 8 k-points, spin-polarised): 73 to 92 s each on 32 vCPUs (AMD EPYC).", "PBEsol+U single point, 6 runs (19 atoms, 2×2×2 k-mesh, spin-polarised): 5 to 10 s each on 4 vCPUs (AMD EPYC), summing to 52 s.", "PBEsol+U search for the lowest filling of the orbitals (19 atoms, 2×2×2 k-mesh, spin-polarised, light settings): 74 s on 4 vCPUs (AMD EPYC).", "Together these used 96 vCPU-minutes."]}}